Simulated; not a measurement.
{"formula": "Ti6RuSb2", "space_group": "P-62m", "property": "relaxed structure and formation energy", "method": {"name": "r²SCAN", "program": "dft", "known_error": "On compounds other than oxides and halides in our tests, it missed measured formation enthalpies by 0.06 eV per atom and volumes by 1.6% on average. Its competing phases and elements may have used any of our builds. Put on one zero, their energies agreed within 0.13 meV per atom in nine of ten, but about one magnetic run in fifty ended in another state."}, "notes": ["A learned potential took the relaxation's first steps, and DFT finished it. No distortion of lower symmetry was looked for, except any that an order of spins or orbitals brings, so the crystal may be unstable against one.", "The values with spin–orbit coupling rest on a further run, with no atom moved and the spins started along c. All the others leave it out.", "The hull is built from a list of measured and predicted phases of these elements, in the same method. Most of those were relaxed by a learned potential and then loosely by DFT, which in a few left the potential's cell as it was.", "In our tests the cohesive energies of 22 transition metals missed by 0.4 eV per atom on average, and a compound carries its elements' errors in proportion.", "The states at the Fermi level are averaged over about 0.1 eV.", "A label such as Ti1 counts that element's sites, in the structure's order.", "The formation energy is relative to ω-Ti (lower in r²SCAN than its usual form), hcp Ru and rhombohedral Sb.", "Our list of phases has no other structure of this formula, so none was compared."], "caution": "Some of these results are doubtful; see the notes after them.", "values": {"formation_energy_eV_per_atom": -0.475, "energy_above_hull_meV_per_atom": 92, "cohesive_energy_eV_per_atom": 4.86, "band_gap_eV": 0.0, "states_at_fermi_level_per_eV_per_atom": 0.81, "unenhanced_sommerfeld_coefficient_mJ_per_K2_per_mol_of_atoms": 1.9, "density_g_per_cm3": 6.52, "volume_Å3_per_atom": 17.88, "magnetic_order": "antiferromagnetic", "kind_of_order_is_decided_in_this_method": false, "net_moment_μB_per_formula_unit": 0.0, "formation_energy_with_spin_orbit_eV_per_atom": -0.474, "band_gap_with_spin_orbit_eV": 0.0, "states_at_fermi_level_with_spin_orbit_per_eV_per_atom": 0.81, "dimensions_of_bonding": 3, "is_polar": false, "nearest_neighbours_Å": {"Ti–Ru": 2.5, "Ti–Sb": 2.83}, "neighbours": {"Ti1": "4 Sb at 2.84 Å, 1 Ru at 2.92 Å and 8 Ti (4 at 3.07, 2 at 3.13 and 2 at 3.41 Å)", "Ti2": "2 Ru at 2.50 Å (86° apart), 2 Sb at 2.83 Å and 10 Ti at 3.07 to 3.41 Å", "Ru": "9 Ti (6 at 2.50 and 3 at 2.92 Å)", "Sb": "9 Ti (3 at 2.83 and 6 at 2.84 Å)"}, "shortest_distances_of_other_pairs_Å": {"Ru–Ru": 3.41, "Sb–Sb": 3.41}, "lowest_mixture_of_other_formulas": [{"formula": "Ti3Sb", "space_group": "Pm-3n", "share_of_atoms": 0.444, "formation_energy_eV_per_atom": -0.444, "structure_is_from": "the Materials Project"}, {"formula": "Ti2Sb", "space_group": "Cmce", "share_of_atoms": 0.333, "formation_energy_eV_per_atom": -0.551, "structure_is_from": "our own calculations"}, {"formula": "TiRu", "space_group": "Pm-3m", "share_of_atoms": 0.222, "formation_energy_eV_per_atom": -0.839, "structure_is_from": "the Materials Project"}], "energy_above_that_mixture_meV_per_atom": 92}, "structure": {"cell": {"a": 7.386, "c": 3.407}, "sites": [["Ti", "3f", 0.3959, 0, 0], ["Ti", "3g", 0.7515, 0, 0.5], ["Ru", "1a", 0, 0, 0], ["Sb", "2d", "1/3", "2/3", 0.5]], "relaxed_in": "r²SCAN", "before_relaxation": {"source": "a calculated one from the Open Quantum Materials Database", "space_group": "P-62m", "cell": {"a": 7.413, "c": 3.385}, "sites": [["Ti", "3f", 0.3931, 0, 0], ["Ti", "3g", 0.7507, 0, 0.5], ["Ru", "1a", 0, 0, 0], ["Sb", "2d", "1/3", "2/3", 0.5]]}}, "notes_on_the_results": {"notes": ["The magnetic order is undecided, since the lowest states are too close to rank with confidence. DFT often gives a metal weak moments that the real one lacks, so this one's may not be real."]}, "run_times": {"relaxation_and_ground_state": ["The learned potential PET-MAD, first guess at the structure, which DFT may not use (9 atoms): 17 s on 4 vCPUs (Intel Xeon).", "r²SCAN single point, 10 runs (9 atoms): from 11 s (324 k-points, light settings) to 34 s (324 k-points, spin-polarised, light settings) on 4 vCPUs (AMD EPYC), summing to 3.7 min.", "r²SCAN single point, 5 runs (18 atoms, spin-polarised): from 20 s (162 k-points, light settings) to 83 s (392 k-points) on 16 vCPUs (AMD EPYC), summing to 3.5 min.", "r²SCAN relaxation (9 atoms, 275 k-points, 6 steps): 24 s on 4 vCPUs (AMD EPYC).", "r²SCAN relaxation, 2 runs: 10 s (9 atoms, 784 k-points, 5 steps) and 2.7 min (18 atoms, 392 k-points, spin-polarised, 6 steps) on 16 vCPUs (AMD EPYC).", "r²SCAN single point with band energies (18 atoms, 392 k-points, bands at 136 k-points, spin-polarised): 2.4 min on 16 vCPUs (AMD EPYC).", "r²SCAN single point with density of states (18 atoms, 64 k-points, 512-point k-mesh for the density of states, spin-polarised): 46 s on 16 vCPUs (AMD EPYC).", "r²SCAN+SOC single point with density of states (18 atoms, 64 k-points, 512-point k-mesh for the density of states): 97 s on 16 vCPUs (AMD EPYC).", "Together these used 3.3 vCPU-hours."]}}